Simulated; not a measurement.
{"formula": "BaNd2Mn2O7", "space_group": "I4/mmm", "property": "electric field gradients and quadrupole couplings", "method": {"name": "r²SCAN+U (U = 1.7 eV on Mn)", "program": "our DFT code", "known_error": "In our tests on 74 crystals, none a known magnet or with a U, 83 quadrupole couplings lay typically 10% from the measured ones, but small ones can be far off, and in four salts with nearly degenerate d orbitals Fe's Mössbauer splittings were mostly 1.6 to 3 times too large."}, "notes": ["The gradients are those of the magnetic state, whose order, uneven filling of the orbitals or slight distortion can give a site a gradient or an asymmetry that the structure's symmetry forbids.", "In our tests on five metals of lanthanides with 4f in the core, each relaxed in both codes, our DFT code's and VASP's gradients at atoms other than the lanthanide and Pt differed by up to a quarter, and small ones and their asymmetries by more.", "The remaining notes are on the crystal's structure and ground state.", "Nd is calculated as trivalent, with its 4f electrons held in the core, so their moment and levels are left out. Its PAW file is pslibrary's, regenerated with an added f projector that was set by agreement with VASP.", "r²SCAN+U can choose the wrong magnetic order, or give one to a crystal that really has none."], "caution": "Some of these results are doubtful; see the notes after them.", "values": {"sites": null}, "structure": {"cell": {"a": 3.91, "c": 20.527}, "sites": [["Ba", "2a", 0, 0, 0], ["Nd", "4e", 0, 0, 0.1819], ["Mn", "4e", 0, 0, 0.4005], ["O", "2b", 0, 0, 0.5], ["O", "4e", 0, 0, 0.2942], ["O", "8g", 0, 0.5, 0.1077]], "relaxed_in": "r²SCAN+U (U = 1.7 eV on Mn)", "starting_structure": "a calculated one from the Materials Project"}, "ground_state": {"method": "r²SCAN+U", "program": "our DFT code", "energy_above_hull_meV_per_atom": 6, "magnetic_order_without_4f_moments": "ferromagnetic", "kind_of_order_is_decided_in_this_method": false}, "notes_on_the_results": {"notes": ["The gradients are for atoms at rest. Vzz is the tensor's principal value of largest size, in 10²¹ V/m², and η its asymmetry. C_Q is the size of eQVzz/h, for ⁵⁵Mn, which has spin 5/2 and Q = +330 mb (Stone, IAEA, INDC(NDS)-0833, 2021). A site's number counts its element's sites in the structure's order. None is given as a value, since a gradient at Mn didn't settle.", "The gradient at Mn didn't settle, since its Vzz of about +1.19 changes by 0.32 on a coarser mesh of k-points.", "Vzz at other sites: Ba +9.31, Nd −17.5, O1 +9.98, O2 −0.25, O3 +6.69. Vzz at Nd is unsure, since the 4f electrons are frozen as a round shell, which leaves out their own gradient.", "At another element's site that isn't called unsure, a coarser mesh of k-points may change the gradient by up to a quarter, or by 0.04 × 10²¹ V/m² where it is small.", "The remaining notes are on the crystal's structure and ground state.", "The magnetic order is undecided, since the lowest states are too close to rank with confidence.", "The Mn ions lie on a symmetry axis and, by a rough count from the net moment, may have their d level partly filled, and no run started from a Jahn–Teller distortion that alternates from ion to ion. So r²SCAN+U could have missed a gap that needs such a distortion, or an order of the orbitals or charges.", "The electrons with a U may settle in several states, and this is the lowest that a search found in this cell.", "The crystal comes out as a metal with its U, which suits insulators: a U favours moments, and an order of charges or orbitals that would open a gap can be missed."]}, "run_times": {"this_property": ["Our DFT code, r²SCAN+U single point with electric field gradients, 2 runs (12 atoms, spin-polarised): 21 s (675 k-points) and 33 s (1,152 k-points) on 16 vCPUs (AMD EPYC)."]}}